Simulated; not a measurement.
{"formula": "SrVO2(PO4)", "space_group": "P2_1/c", "property": "lattice thermal conductivity", "of": {"temperature_K": 600}, "method": {"name": "the phonons' Boltzmann equation with three-phonon, four-phonon and isotope scattering, and wave-like tunnelling between branches, on forces from r²SCAN", "program": "The DFT code, phono3py 4.13 and FourPhonon 1.3, with our own scripts for the force constants", "known_error": "In our test of r²SCAN near 300 K on 7 crystals with such strongly damped phonons, it was typically a factor of 1.4 from the measured value, and mostly too low."}, "notes": ["The conductivity is a mean over directions, for the perfect lattice as it is at 0 K, whether or not that survives to this temperature.", "The force constants were fitted to the forces in 70 randomly displaced supercells, with Born charges found by perturbation theory with r²SCAN.", "The strongest bonds set the cubic forces' share, which says little of a loosely held atom.", "The carriers' medians are weighted by the heat that each mode carries, and that of the free path needn't be the product of the other two. These medians follow whichever modes still carry the heat, so more scattering can raise them.", "Branches are counted from the lowest at each wavevector.", "The phonons' mesh has 175 wavevectors, and a listed mode's share of the heat is that of all its equivalent wavevectors together. The modes nearest Γ also stand for the longer waves that the mesh misses, so their shares, and those of the lowest frequencies, depend on the mesh. The four-phonon rates are sampled at random, so the lifetime and share of a mode that is scattered mostly that way can be far off.", "Tunnelling between branches is in the conductivity, and is left out of the shares of the heat and of the medians.", "An element's sites are numbered in the order in which the structure lists them.", "Wavevectors q are in the reciprocal axes of the conventional cell.", "The remaining notes are on the crystal's structure and ground state.", "In our tests on thirteen oxides of pentavalent V, the gap in r²SCAN was from 13% narrower than the measured one to 30% wider, and more often wider."], "caution": "Some of these results are doubtful; see the notes after them.", "values": {"conductivity_W_per_m_K": 1.4, "conductivity_by_axis_W_per_m_K": {"a": 1.1, "b": 1.5, "c": 1.6}, "isotopically_pure_conductivity_W_per_m_K": 1.4, "conductivity_in_100_nm_grains_W_per_m_K": 1.3, "conductivity_by_axis_within_one_100_nm_grain_W_per_m_K": {"a": 1.0, "b": 1.4, "c": 1.4}, "frequency_below_which_heat_is_carried_in_100_nm_grains_cm-1": {"50%": 59, "90%": 291}, "percent_of_heat_by_the_lowest_three_branches_in_100_nm_grains": 60, "lattice_thermal_diffusivity_mm2_per_s": 0.49, "isochoric_heat_capacity_MJ_per_m3_K": 2.87, "heat_carriers": {"median_free_path_nm": 6.8, "median_speed_km_per_s": 2.6, "median_lifetime_ps": 2.4, "percent_of_heat_capacity_that_carries_half_the_heat": 0.65}, "frequency_below_which_heat_is_carried_cm-1": {"50%": 52, "90%": 256}, "percent_of_heat_by_frequency_cm-1": {"0 to 100": 75, "100 to 200": 13, "200 to 300": 3, "300 to 400": 2, "400 to 500": 1, "500 to 600": 1, "over 600": 5}, "percent_of_heat_by_branch": {"1": 24, "2": 23, "3": 18, "4": 3, "5": 4, "6": 1, "7 to 108": 27}, "modes_that_carry_the_most_heat": [{"branch": 3, "at": "q = (0, 0, 1/5)", "equivalent_wavevectors": 2, "frequency_cm-1": 49, "speed_km_per_s": 6.0, "lifetime_ps": 6.1, "percent_of_heat": 4.9}, {"branch": 2, "at": "q = (0, 0, 1/5)", "equivalent_wavevectors": 2, "frequency_cm-1": 27, "speed_km_per_s": 3.3, "lifetime_ps": 15, "percent_of_heat": 3.7}, {"branch": 3, "at": "q = (1/7, 0, 0)", "equivalent_wavevectors": 2, "frequency_cm-1": 42, "speed_km_per_s": 4.5, "lifetime_ps": 6.7, "percent_of_heat": 3.6}, {"branch": 2, "at": "q = (0, 1/5, 0)", "equivalent_wavevectors": 2, "frequency_cm-1": 23, "speed_km_per_s": 3.2, "lifetime_ps": 13, "percent_of_heat": 2.5}, {"branch": 3, "at": "q = (0, 1/5, 0)", "equivalent_wavevectors": 2, "frequency_cm-1": 45, "speed_km_per_s": 6.0, "lifetime_ps": 3.5, "percent_of_heat": 2.4}, {"branch": 1, "at": "q = (0, 1/5, 0)", "equivalent_wavevectors": 2, "frequency_cm-1": 20, "speed_km_per_s": 3.0, "lifetime_ps": 14, "percent_of_heat": 2.4}, {"branch": 2, "at": "q = (1/7, 1/5, 0)", "equivalent_wavevectors": 4, "frequency_cm-1": 36, "speed_km_per_s": 3.5, "lifetime_ps": 4.8, "percent_of_heat": 2.3}, {"branch": 1, "at": "q = (1/7, 1/5, 0)", "equivalent_wavevectors": 4, "frequency_cm-1": 32, "speed_km_per_s": 2.8, "lifetime_ps": 6.7, "percent_of_heat": 2.2}], "heat_capacity_weighted_anharmonic_linewidth_percent_of_frequency": 4.9, "cubic_forces_at_classical_thermal_displacements_percent_of_harmonic": 20, "four_phonon_percent_of_heat_carrying_phonons_scattering": 16, "tunnelling_percent_of_conductivity": 40}, "structure": {"cell": {"a": 5.492, "b": 9.799, "c": 8.493, "beta": 91.08}, "sites": [["Sr", "4e", 0.1468, 0.1875, 0.425], ["V", "4e", 0.338, 0.59, 0.4116], ["P", "4e", 0.3362, 0.608, 0.7851], ["O", "4e", 0.0819, 0.6349, 0.3293], ["O", "4e", 0.1185, 0.5781, 0.8851], ["O", "4e", 0.257, 0.6617, 0.6182], ["O", "4e", 0.3106, 0.0735, 0.9672], ["O", "4e", 0.4739, 0.0311, 0.2702], ["O", "4e", 0.4924, 0.2169, 0.6411]], "relaxed_in": "r²SCAN", "starting_structure": "a measured one from the Crystallography Open Database"}, "ground_state": {"method": "r²SCAN", "program": "dft", "energy_above_hull_meV_per_atom": 0, "magnetic_order": "none"}, "notes_on_the_results": {"notes": ["The conductivity would be 13% higher without four-phonon scattering, and unchanged in the relaxation-time approximation.", "Our own correction for the longest sound waves, which phono3py's mesh samples poorly, gives 10% of the conductivity.", "The grains' walls are taken to scatter every phonon. The conductivity in grains includes 0.56 W/(m K) of tunnelling, which was calculated again with the walls' scattering added to the modes' widths. The values by axis within one grain include tunnelling.", "Tunnelling isn't calculated again for the mean values without four-phonon scattering and with one isotope of each element, but is held at 0.55 W/(m K).", "By the fitted force constants, the lowest optical mode at Γ is 62 cm⁻¹, with 53% of its kinetic energy on Sr and 32% on O (11% on O1); and the lowest mode of the waves that double the cell, at q = (0, 1/2, 0), is 50 cm⁻¹, moving the atoms mostly along a, with 39% of its kinetic energy on Sr, 35% on O, 16% on V and 11% on P. A mode can be low because its atoms are heavy, so these shares needn't show which atom is held most loosely.", "At 600 K its phonons are strongly damped. Heat then also shifts their frequencies, which is left out, and can change the value by a third or more.", "A separate calculation of its harmonic spectrum, by frozen waves, found no imaginary mode at its own wavevectors."]}, "run_times": {"this_property": ["Drawing of randomly displaced supercells: 6 s on 4 vCPUs (AMD EPYC).", "r²SCAN single point, 74 runs: from 10 s (108 atoms, 4 k-points) to 46 s (180 atoms, 4 k-points) on 16 vCPUs, summing to 31 min.", "r²SCAN DFPT permittivity and Born charges with their ground state (36 atoms, 45 k-points, further k-points of its own for the field's response): 29 s on 16 vCPUs (AMD EPYC).", "phono3py and FourPhonon, phonon Boltzmann transport with three-phonon scattering and randomly sampled four-phonon processes, after a fit of force constants to given forces (36 atoms, 175 three-phonon q-points): 15 min on 16 vCPUs (AMD EPYC).", "Together these used 12 vCPU-hours."]}}